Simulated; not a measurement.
{"formula": "NaCo(CO3)(PO4)", "space_group": "P2_1", "property": "magnetic ground state among collinear orders", "method": {"name": "r²SCAN+U (U = 2.3 eV on Co)", "program": "dft", "known_error": "On oxides and halides with a U in our tests, it told rightly whether a magnet has a net moment or is an antiferromagnet in 158 of 184, missed measured ordered moments by 0.3 μB on average, and gave an order to 10 of 11 that really have none. Its competing phases and elements may have used any of our builds. Put on one zero, their energies agreed within 0.13 meV per atom in nine of ten, but about one magnetic run in fifty ended in another state."}, "notes": ["The moments are spins alone, and a site's is that within a sphere whose radius is about 0.4 of its atom's shortest bond.", "A label such as O1 counts that element's sites, in the structure's order.", "In our tests on oxides, the gap in r²SCAN with a U missed measured ones by 0.5 eV on average, and was about as often too wide as too narrow."], "caution": "Some of these results are doubtful; see the notes after them.", "values": {"magnetic_order": "antiferromagnetic", "kind_of_order_is_decided_in_this_method": true, "net_moment_μB_per_formula_unit": 0.0, "site_moments_μB": {"Co": [1.18, -1.18], "O1": [0.09, -0.09], "O5": [0.04, -0.04], "O7": [0.07, -0.07]}, "list_of_orders": [{"order": "the ground state's order (spins opposed in half of the Co–Co pairs at 4.71 Å, none at 4.97 Å, half at 4.99 Å and half at 7.35 Å)", "energy_meV_per_magnetic_atom": -4.3}, {"order": "spins opposed in half of the Co–Co pairs at 4.71 Å, all at 4.97 Å, half at 4.99 Å and half at 7.35 Å", "energy_meV_per_magnetic_atom": -4.0}, {"order": "spins opposed in all of the Co–Co pairs at 4.71 Å, none at 4.97 Å, all at 4.99 Å and all at 7.35 Å", "energy_meV_per_magnetic_atom": -1.1}, {"order": "spins opposed in all of the Co–Co pairs at 4.71 Å, none at 4.97 Å, all at 4.99 Å and none at 7.35 Å", "energy_meV_per_magnetic_atom": -1.1}, {"order": "parallel spins", "energy_meV_per_magnetic_atom": 0}]}, "structure": {"cell": {"a": 4.973, "b": 6.018, "c": 9.151, "beta": 89.21}, "sites": [["Na", "2a", 0.212, 0, 0.2691], ["Co", "2a", 0.227, 0.8202, 0.8432], ["C", "2a", 0.3311, 0.8219, 0.5943], ["P", "2a", 0.2927, 0.3147, 0.9347], ["O", "2a", 0.0882, 0.8152, 0.6511], ["O", "2a", 0.1279, 0.3082, 0.0756], ["O", "2a", 0.2247, 0.5114, 0.8323], ["O", "2a", 0.2275, 0.122, 0.8294], ["O", "2a", 0.3899, 0.8326, 0.4651], ["O", "2a", 0.4052, 0.8229, 0.0304], ["O", "2a", 0.5047, 0.8166, 0.7023]], "relaxed_in": "r²SCAN+U (U = 2.3 eV on Co)", "starting_structure": "a calculated one from the Materials Project"}, "ground_state": {"method": "r²SCAN+U", "program": "dft", "energy_above_hull_meV_per_atom": 89}, "notes_on_the_results": {"notes": ["By their coarse meshes of k-points, the list's energies can be several meV off.", "The crystal's relaxation moved far from the starting structure.", "Spins are opposed in half of the Co–Co pairs at 4.71 Å and in none at 4.97 Å. The spins form alternating (012) layers, 3.6 Å apart.", "This is the lowest state found from 16 collinear starts. The list's distances and energies, per Co, are from rougher runs with fewer k-points, on the structure relaxed from parallel spins. With the full k-points, and relaxed only where that promised a gain, this state lies 3.6 meV per Co below parallel spins. Relaxing this order promised next to no gain, so its structure is the one to which the parallel start relaxed. The list leaves out further states, from −0.6 up.", "The electrons with a U may settle in several states, and this is the lowest that a search found in this cell. A run that starts from free atoms' orbitals, with high parallel spins, ends instead in a metal with moments of 2.6 μB. That lies 50 meV per atom above the lowest state that a search of the orbitals finds, with both on a starting guess that a learned potential had relaxed and DFT hadn't."]}}